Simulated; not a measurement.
{"formula": "LiBaF3", "space_group": "Pm-3m", "property": "relaxed structure and ground state", "method": {"name": "r²SCAN+D4", "program": "dft", "in_general": "The crystal is relaxed with density functional theory in a plane-wave PAW code, using r²SCAN+D4, with spin. That is r²SCAN, a meta-GGA functional, with the D4 correction for dispersion forces. DFT starts from a learned potential's guess (PET-MAD or PET-OMat) where that lies near the starting structure, and from the starting structure too where the guess goes far. A few collinear magnetic orders are tried wherever a moment survives, and the relaxation keeps the starting symmetry unless such an order lowers it. All this is at 0 K, for perfectly ordered crystals, without zero-point energy, spin–orbit coupling or a Hubbard U. D4 adds an attraction between pairs of atoms, whose strength goes by their elements, their numbers of neighbours and their estimated charges, and a term for triples. For many elements the pairs' strength can change abruptly with the number of neighbours, which put steps of up to 40 meV per atom in the energies of their measured crystals as we scaled the cells. Such steps turned up with Be, Na, Mg, K, Ca, Cr, Mn, Fe, Co, Ni, Rb, Sr, Tc, Ru, Pd, In, Sn, Cs, Ba, Eu, Re, Os, Tl and Pb, though seldom with some of them. Smaller ones, of up to about 7 meV per atom, also turned up with some of the other elements, most often Mo and W."}, "notes": ["The dispersion term of r²SCAN+D4 can change abruptly with an atom's number of neighbours. As we scaled measured crystals' cells, this put steps of up to 10 meV per atom in the energies of some with Ba. We didn't check this crystal or its elements' references for such a step. One could make its cell and energy wrong."], "structure": {"cell": {"a": 3.973}, "sites": [["Li", "1a", 0, 0, 0], ["Ba", "1b", 0.5, 0.5, 0.5], ["F", "3d", 0.5, 0, 0]], "relaxed_in": "r²SCAN+D4", "starting_structure": "a calculated one from the Materials Project", "before_relaxation": {"space_group": "Pm-3m", "cell": {"a": 3.989}, "sites": [["Li", "1a", 0, 0, 0], ["Ba", "1b", 0.5, 0.5, 0.5], ["F", "3d", 0.5, 0, 0]]}}, "values": {"volume_Å3_per_atom": 12.54, "density_g_per_cm3": 5.33, "formation_energy_eV_per_atom": -3.828, "band_gap_eV": 7.41, "least_direct_gap_eV": 7.41, "magnetic_order": "none"}, "notes_on_the_results": {"notes": ["Relaxed LiBaF₃: space group Pm-3m, 5 atoms in the primitive cell, 12.54 Å³ per atom, 5.33 g/cm³", "Neighbours: Li has 6 F at 1.99 Å [LiF₆ octahedron]. Ba has 12 F at 2.81 Å [BaF₁₂ cuboctahedron]. F has 2 Li at 1.99 Å (180° apart) and 4 Ba at 2.81 Å. The shortest Li–Ba distance is 3.44 Å, Li–Li 3.97 Å and Ba–Ba 3.97 Å.", "Formation energy: −3.828 eV per atom, from bcc Li (space group Im-3m), bcc Ba (space group Im-3m) and F₂ molecules.", "Magnetism: no moments survive from a start with parallel spins.", "Band gap (r²SCAN+D4): 7.41 eV, direct, at Γ."]}, "run_times": {"this_calculation": ["r²SCAN+D4 single point, 2 runs (5 atoms): 3 s (128 k-points, spin-polarised) and 3 s (686 k-points) on 4 vCPUs (AMD EPYC).", "r²SCAN+D4 relaxation (5 atoms, 128 k-points, 4 steps): 4 s on 4 vCPUs (AMD EPYC).", "r²SCAN+D4 single point with band energies, 2 runs (5 atoms, 128 k-points): 3 s (bands at 44 k-points) and 3 s (bands at 2 k-points) on 4 vCPUs (AMD EPYC).", "Together these used 64 vCPU-seconds."]}}